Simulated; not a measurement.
{"formula": "Cs2CmNb2O7", "space_group": "Cmcm", "property": "band gap", "method": {"name": "HSE06, without phonons or spin–orbit coupling", "program": "dft", "known_error": "We have no test on such magnets, and in our tests on four magnetic dioxides of actinides HSE06 missed the measured gap by 0.3 eV on average."}, "notes": ["Whether the gap is direct is judged in the zone of the magnetic cell, which is twice as large as the crystal's primitive cell and folds its bands.", "HSE06 with spin–orbit coupling isn't set up here for magnets.", "The remaining notes are on the crystal's structure and ground state.", "Nearly all the compounds of Cm from which the hull is built are copies of like elements' compounds, so a missing competing phase is likelier than usual.", "Without a U, r²SCAN can turn an insulating oxide or halide with moments into a metal.", "r²SCAN can choose the wrong magnetic order in a metal."], "structure": {"cell": {"a": 24.015, "b": 5.696, "c": 5.673}, "sites": [["Cs", "8g", 0.1907, 0.2232, 0.25], ["Cm", "4c", 0, 0.2495, 0.25], ["Nb", "8g", 0.086, 0.751, 0.25], ["O", "4c", 0, 0.8308, 0.25], ["O", "8e", 0.0861, 0, 0], ["O", "8e", 0.4378, 0, 0], ["O", "8g", 0.162, 0.7051, 0.25]], "relaxed_in": "r²SCAN", "starting_structure": "a guess, made by putting other elements into another crystal's structure, with its cell estimated from like compounds, by learned potentials and a fit to DFT's volumes"}, "values": {"band_gap_eV": 0.46, "gap_type": "indirect", "least_direct_gap_eV": 0.72, "band_gap_with_spin_orbit_eV": null}, "ground_state": {"method": "r²SCAN", "program": "dft", "energy_above_hull_meV_per_atom": 29, "band_gap_eV": 0.0, "band_gap_with_spin_orbit_eV": 0.0, "magnetic_order": "antiferromagnetic"}, "notes_on_the_results": {"notes": ["The remaining notes are on the crystal's structure and ground state.", "The ground state's Fermi level lies about 1.2 eV above a gap of about 2.4 eV, with 4 electrons between them for every 48 atoms."]}, "run_times": {"this_property": ["HSE06 single point with band energies, 5 runs (48 atoms, 12 k-points, spin-polarised): from 36 min (bands at 8 k-points) to 2.1 h (bands at 5 k-points) on 32 vCPUs, summing to 5.3 h.", "PBEsol+U single point, 2 runs (48 atoms, 4 k-points, spin-polarised): 92 s to 1.8 min each on 4 vCPUs (Intel Xeon).", "PBEsol+U search for the lowest filling of the orbitals (48 atoms, 4 k-points, spin-polarised, light settings): 2.9 min on 16 vCPUs (Intel Xeon).", "Together these used 172 vCPU-hours."]}}